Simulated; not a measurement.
{"reaction": "As(SMe)3 → As(SMe)2 + SMe", "what": "Loss of SMe from tris(methanethiolato)arsine as a radical, in the gas", "ligands": {"SMe": "methanethiolato"}, "about": "Each species is calculated as one uncharged molecule in vacuum, in its lowest form found, whatever its form in a real solid, liquid or vapour. Molecules are chosen to fill series, and some have never been made.", "series": ["Loss of SMe from M(SMe)3 as a radical, in the gas", "Loss of X from AsX3 as a radical, in the gas", "Loss of SMe from As(SMe)Z2 as a radical, in the gas"], "method": {"program": "The DFT code, in Gaussian basis sets, with all electrons and scalar relativity (X2C).", "structures": "Shapes, conformers and spins were searched with the learned potential OrbMol-v2. The lowest few of each spin were then relaxed in PBE0-D3(BJ), which also gave the harmonic vibrations. That used x2c-TZVPPall on C and H, and the energies' basis on other atoms.", "energies": "Single points on those structures, each with a search for lower electronic states, in x2c-TZVPPall (quadruple zeta from K on) with added diffuse functions, and with no counterpoise correction. Open shells are unrestricted, and so is a singlet where that lowers it. Each species has the spin that is lowest in ωB97M-V, which is the main method. ωB97M(2) is a double hybrid.", "CCSD(T)": "On restricted Hartree–Fock orbitals, in x2c-TZVPPall, plus MP2's change on going to x2c-QZVPPall with added diffuse functions. Hf to Hg instead have cc-pwCVTZ-PP and cc-pwCVQZ-PP, with core potentials. The valence is correlated, with any shells just under it, and the rest is frozen. It isn't extrapolated to a complete basis.", "thermal_terms": "An ideal gas at 1 bar, of rigid rotors with PBE0-D3(BJ)'s unscaled harmonic vibrations. The entropy of modes under about 100 cm⁻¹ is damped by Grimme's formula. Only one conformer counts, so entropies and free energies of floppy molecules are rough. All the methods share these terms, and the spin–orbit shift.", "charges_and_bond_orders": "Intrinsic charges and spin populations come from the DFT code's own form of intrinsic atomic orbitals, and bond orders are Wiberg–Mayer indices in similar orbitals.", "spin_orbit_coupling": "Only degenerate radicals' first-order lowering is counted, from their PBE0 orbitals, or for a free atom from the DFT code's built-in PBE atom."}, "check_against_measurements": "This reaction counts as unchecked, as the check had too few cases like it. On 36 measured main-group bond enthalpies (nearly all to H, halogens or alkyls, and none of them to Ga or In), ωB97M-V is off by a mean of 10 kJ/mol (3.1%), and passes the marks that were set beforehand.", "check_of_the_search": "Of 139 random reactions that were searched again, with 2.5 times the effort and other random starts, 0 of 263 species and 2 of 32 saddles came out over 4 kJ/mol lower. The largest fall in a barrier was 41 kJ/mol (13%). The reaction enthalpies moved by a mean of 0.1 kJ/mol (0.04%). That leaves out 1 whose repeat hadn't ended.", "products_less_reactants": {"enthalpy_at_298_K_kJ_per_mol": {"ωB97M-V": 235.8, "PBE0-D3(BJ)": 237.4, "r²SCAN-D4": 227.9, "ωB97M(2)": 242.5, "CCSD(T)": 236.5}, "agreement": "The 5 values agree on its sign. They span 15 kJ/mol, or 6% of ωB97M-V's.", "its_parts_kJ_per_mol": {"ωB97M-V electronic energy": 247.3, "spin–orbit shift": -2.2, "PBE0-D3(BJ) zero-point energy": -10.7, "heating to 298 K": 1.5}, "PBE0-D3(BJ)_entropy_at_298_K_J_per_mol_K": 176, "ωB97M-V_Gibbs_energy_at_1_bar_kJ_per_mol": {"298 K": 183, "500 K": 147, "700 K": 111}, "D3(BJ)_dispersion's_part_of_PBE0's_value_kJ_per_mol": 19.1}, "the_broken_bond_in_PBE0-D3(BJ)": {"ligand": "SMe", "distances_Å": {"As–S": 2.248}, "bond_order": 0.95, "relaxed_force_constant_N_per_m": 171, "ligand's_intrinsic_charge_e": -0.16, "ligand's_Bader_charge_e": -0.3, "electronic_energy_to_part_the_unrelaxed_fragments_kJ_per_mol": 252, "their_relaxation_afterwards_kJ_per_mol": {"the rest": -3, "the ligand": -1}}, "ceilings_on_the_rate": {"method": "A rough ceiling, as no path was searched: the equilibrium constant, times the rate at which the two products would rejoin if every collision of hard spheres 5 Å across did so, and at most kT/h. A barrier to rejoining, a change of spin or the need to line up makes the real rate lower, perhaps by powers of ten. It's the forward rate alone, in the high-pressure limit, so a small molecule at a reactor's pressure can be far slower, and a surface far faster. The rates aren't checked against measurements, and an error of 10 kJ/mol changes one 8-fold at 300 °C. The methods share their entropies, whose error can be tenfold too, and isn't in the spread.", "200 °C": {"log10_of_the_rate_per_s": {"ωB97M-V": -6.9, "PBE0-D3(BJ)": -7.1, "r²SCAN-D4": -6.1, "ωB97M(2)": -7.7, "CCSD(T)": -7.0}, "spread_across_methods_in_powers_of_ten": 1.6, "in_ωB97M-V": {"set_by": "the products' parting", "ΔH_kJ_per_mol": 234, "log10_of_the_prefactor_of_exp(−ΔH/RT)_per_s": 18.9}}, "300 °C": {"log10_of_the_rate_per_s": {"ωB97M-V": -2.4, "PBE0-D3(BJ)": -2.6, "r²SCAN-D4": -1.7, "ωB97M(2)": -3.0, "CCSD(T)": -2.5}, "spread_across_methods_in_powers_of_ten": 1.3, "in_ωB97M-V": {"set_by": "the products' parting", "ΔH_kJ_per_mol": 233, "log10_of_the_prefactor_of_exp(−ΔH/RT)_per_s": 18.9}}, "400 °C": {"log10_of_the_rate_per_s": {"ωB97M-V": 0.8, "PBE0-D3(BJ)": 0.6, "r²SCAN-D4": 1.4, "ωB97M(2)": 0.2, "CCSD(T)": 0.7}, "spread_across_methods_in_powers_of_ten": 1.1, "in_ωB97M-V": {"set_by": "the products' parting", "ΔH_kJ_per_mol": 232, "log10_of_the_prefactor_of_exp(−ΔH/RT)_per_s": 18.8}}}, "species": [{"species": "As(SMe)3", "name": "tris(methanethiolato)arsine", "formula": "C3H9AsS3", "spin": "singlet", "starts_relaxed": {"by the learned potential": 36, "by DFT, until clearly higher": 2}, "in_PBE0-D3(BJ)": {"bonds_to_the_centre": [{"ligand": "SMe", "count": 1, "distances_Å": {"As–S": 2.248}, "bond_order": 0.95, "relaxed_force_constant_N_per_m": 171, "ligand's_intrinsic_charge_e": -0.16}, {"ligand": "SMe", "count": 2, "distances_Å": {"As–S": 2.235}, "bond_order": 0.96, "relaxed_force_constant_N_per_m": 194, "ligand's_intrinsic_charge_e": -0.13}], "angles_degrees": {"S–As–S": [92, 102, 103]}, "centre's_charge_e": {"intrinsic": 0.41, "Bader": 0.84}, "dipole_moment_D": 0.78, "highest_filled_level_eV": -6.59, "orbital_gap_eV": 5.61, "zero_point_energy_kJ_per_mol": 309.2, "entropy_at_298_K_J_per_mol_K": 465, "strongest_harmonic_infrared_bands_[cm⁻¹,km/mol]": [[357, 38], [383, 33], [963, 26], [1475, 35], [3058, 60]], "atoms_Å": "As 0.000 0.000 0.000; C 2.307 -2.136 -0.558; S 2.181 -0.506 0.203; H 1.641 -2.837 -0.056; H 3.340 -2.460 -0.441; H 2.053 -2.082 -1.615; C -0.707 -1.587 2.501; S -0.996 -1.861 0.735; H -1.131 -2.447 3.018; H 0.360 -1.535 2.712; H -1.205 -0.683 2.849; C 0.443 0.908 -2.872; S -0.417 -0.505 -2.137; H -0.014 1.850 -2.572; H 0.350 0.797 -3.952; H 1.498 0.897 -2.601"}}, {"species": "As(SMe)2", "name": "bis(methanethiolato)arsenic", "formula": "C2H6AsS2", "spin": "doublet", "⟨S²⟩_in_ωB97M-V": 0.754, "starts_relaxed": {"by the learned potential": 32, "by DFT, until clearly higher": 3}, "in_PBE0-D3(BJ)": {"bonds_to_the_centre": [{"ligand": "SMe", "count": 2, "distances_Å": {"As–S": 2.209}, "bond_order": 1.12, "relaxed_force_constant_N_per_m": 219, "ligand's_intrinsic_charge_e": -0.08}], "angles_degrees": {"S–As–S": [94]}, "centre's_charge_e": {"intrinsic": 0.15, "Bader": 0.52}, "centre's_intrinsic_spin_population": 0.78, "dipole_moment_D": 1.71, "highest_filled_level_eV": -5.22, "orbital_gap_eV": 2.73, "zero_point_energy_kJ_per_mol": 205.1, "entropy_at_298_K_J_per_mol_K": 397, "strongest_harmonic_infrared_bands_[cm⁻¹,km/mol]": [[397, 43], [1343, 15], [1462, 21], [1471, 23], [3061, 48]], "atoms_Å": "As 0.000 0.000 0.000; C 2.186 -1.905 -1.011; S 1.564 -1.431 0.621; H 2.919 -2.694 -0.843; H 1.389 -2.299 -1.640; H 2.671 -1.064 -1.503; C -1.639 1.805 1.868; S 0.029 1.105 1.913; H -1.792 2.408 0.974; H -2.392 1.022 1.926; H -1.724 2.450 2.742"}}, {"species": "SMe", "name": "methanethiyl radical", "formula": "CH3S", "smiles": "C[S]", "spin": "doublet", "⟨S²⟩_in_ωB97M-V": 0.753}], "run_times": ["search over shapes, conformers and spins, with the learned potential OrbMol-v2, 3 runs (5 to 16 atoms): 11 to 61 s each on 4 vCPUs (Intel Xeon).", "PBE0-D3(BJ) relaxations and vibrations, in the DFT code (16 atoms): 168 s on 8 vCPUs (AMD EPYC).", "single points in four functionals, with PBE0's charges and bond orders, in the DFT code (16 atoms): 115 s on 8 vCPUs (AMD EPYC).", "PBE0-D3(BJ) relaxations and vibrations, in the DFT code, 2 runs (5 to 11 atoms): 32 to 361 s each on 4 vCPUs (AMD EPYC).", "single points in four functionals, with PBE0's charges and bond orders, in the DFT code, 2 runs (5 to 11 atoms): 24 to 80 s each on 4 vCPUs (AMD EPYC).", "CCSD(T) in a triple-zeta basis, and MP2 in a quadruple-zeta one, in the DFT code, 2 runs (11 to 16 atoms): 263 to 284 s each on 16 vCPUs (AMD EPYC).", "CCSD(T) in a triple-zeta basis, and MP2 in a quadruple-zeta one, in the DFT code (5 atoms): 15 s on 4 vCPUs (AMD EPYC).", "PBE0-D3(BJ) single points of the two unrelaxed fragments, in the DFT code (11 atoms): 12 s on 4 vCPUs (AMD EPYC)."]}